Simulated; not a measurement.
{"series": "Core levels of the products of the adsorption of GaEt3 on the close-packed faces of bare metals", "what_changes": "the metal", "about": "These values are gathered from the members' own records, and the series may have further members that aren't given here. A pair of members is compared in the methods that have both. The methods disagree on it if two put it in opposite orders, each by more than any stated margin, and it's otherwise too close to tell if one is within that margin. Signs are counted likewise. A percentage is null where the mean size is within the margin. Agreement between methods doesn't show that they're right.", "quantities": [{"quantity": "Ga 2p3/2 binding energy from the Fermi level, in eV", "methods_and_checks": ["Plane-wave PAW DFT in VASP 6.6.1, as the difference of total energies with and without a core hole, corrected on a surface for the hole's periodic images. Each functional takes the same structure, which r²SCAN+rVV10 in our DFT code relaxed, mostly from a learned potential's proposal. Each element's binding energies are tied to one measured line, so the functionals' agreement on their size shows little, and it's their changes between members that test them. The runs have a frozen core, and on our test molecules r²SCAN's 2p shifts of Al, Si, P and S were on average 6 to 7% larger than all-electron PySCF's, by up to 0.6 eV, and some metals' were off by as large a share or more. A small shift whose initial- and final-state parts nearly cancel can be off by a larger one. A member with unlike atoms of an element gives the sort that its note names. Unless the quantity names an element, that atom can be of another element from one member to the next, as the one that binds comes first. Outside metals each face has its own zero, its vacuum level, so a change of binding energy between faces includes that of their potentials, and spectra wouldn't show it as it stands. Members can differ in their site and coverage, and their own records have the known errors."], "members": [{"member": "bare Al(111)", "note": "2p3/2 of Ga in C4H10Ga, bonded to 2 C, and to 3 Al of the surface; its sort is unchecked against measurements", "r²SCAN": 1116.1, "RPBE": 1116.11, "PBEsol": 1116.1}, {"member": "bare Co(0001)", "note": "2p3/2 of Ga in C4H10Ga, bonded to 2 C, and to 3 Co of the surface; its sort is unchecked against measurements", "r²SCAN": 1116.02, "RPBE": 1116.01, "PBEsol": 1115.96}, {"member": "bare Mo(110)", "note": "2p3/2 of Ga in C4H10Ga, bonded to 2 C, and to 4 Mo of the surface; its sort is unchecked against measurements", "r²SCAN": 1115.99, "RPBE": 1116.02, "PBEsol": 1116.0}, {"member": "bare Ru(0001)", "note": "2p3/2 of Ga in C2H5Ga, bonded to C, and to 3 Ru of the surface; its sort is unchecked against measurements", "r²SCAN": 1115.92, "RPBE": 1115.97, "PBEsol": 1115.95}, {"member": "bare Rh(111)", "note": "2p3/2 of Ga in C2H5Ga, bonded to C, and to 3 Rh of the surface; its sort is unchecked against measurements", "r²SCAN": 1116.07, "RPBE": 1116.09, "PBEsol": 1116.06}, {"member": "bare Pd(111)", "note": "2p3/2 of Ga in C2H5Ga, bonded to C, and to 3 Pd of the surface; its sort is unchecked against measurements", "r²SCAN": 1116.19, "RPBE": 1116.22, "PBEsol": 1116.17}, {"member": "bare Ta(110)", "note": "2p3/2 of Ga in C2H5Ga, bonded to C, and to 3 Ta of the surface; its sort is unchecked against measurements", "r²SCAN": 1115.89, "RPBE": 1115.93, "PBEsol": 1115.94}, {"member": "bare W(110)", "note": "2p3/2 of Ga in C4H10Ga, bonded to 2 C, and to 4 W of the surface; its sort is unchecked against measurements", "r²SCAN": 1116.07, "RPBE": 1116.08, "PBEsol": 1116.06}, {"member": "bare Ir(111)", "note": "2p3/2 of Ga in C2H5Ga, bonded to C, and to 3 Ir of the surface; its sort is unchecked against measurements", "r²SCAN": 1116.06, "RPBE": 1116.09, "PBEsol": 1116.07}, {"member": "bare Pt(111)", "note": "2p3/2 of Ga in C2H5Ga, bonded to C, and to 3 Pt of the surface; its sort is unchecked against measurements", "r²SCAN": 1116.2, "RPBE": 1116.22, "PBEsol": 1116.19}], "agreement": {"margin": 0.1, "all methods": {"on_each_member's_sign": {"agree": 10, "disagree": 0}, "on_each_pair's_order": {"agree": 21, "disagree": 0, "too_close_to_tell": 24}}, "RPBE against r²SCAN": {"on_each_member's_sign": {"agree": 10, "disagree": 0}, "on_each_pair's_order": {"agree": 22, "disagree": 0, "too_close_to_tell": 23}, "mean_difference": 0.023, "mean_absolute_difference_as_percent_of_the_mean_size": 0.0, "mean_absolute_difference_in_changes_between_members_as_percent_of_their_mean_size": 16.5}, "PBEsol against r²SCAN": {"on_each_member's_sign": {"agree": 10, "disagree": 0}, "on_each_pair's_order": {"agree": 21, "disagree": 0, "too_close_to_tell": 24}, "mean_difference": -0.001, "mean_absolute_difference_as_percent_of_the_mean_size": 0.0, "mean_absolute_difference_in_changes_between_members_as_percent_of_their_mean_size": 28.0}}}, {"quantity": "shift from free GaEt3's Ga bonded to 3 C, in eV", "methods_and_checks": ["Plane-wave PAW DFT in VASP 6.6.1, as the difference of total energies with and without a core hole, corrected on a surface for the hole's periodic images. Each functional takes the same structure, which r²SCAN+rVV10 in our DFT code relaxed, mostly from a learned potential's proposal. Each element's binding energies are tied to one measured line, so the functionals' agreement on their size shows little, and it's their changes between members that test them. The runs have a frozen core, and on our test molecules r²SCAN's 2p shifts of Al, Si, P and S were on average 6 to 7% larger than all-electron PySCF's, by up to 0.6 eV, and some metals' were off by as large a share or more. A small shift whose initial- and final-state parts nearly cancel can be off by a larger one. A member with unlike atoms of an element gives the sort that its note names. Unless the quantity names an element, that atom can be of another element from one member to the next, as the one that binds comes first. Outside metals each face has its own zero, its vacuum level, so a change of binding energy between faces includes that of their potentials, and spectra wouldn't show it as it stands. Members can differ in their site and coverage, and their own records have the known errors."], "members": [{"member": "bare Al(111)", "note": "2p3/2 of Ga in C4H10Ga, bonded to 2 C, and to 3 Al of the surface; counted from free GaEt3's Ga bonded to 3 C; its sort is unchecked against measurements", "r²SCAN": -2.59, "RPBE": -2.54, "PBEsol": -2.46}, {"member": "bare Co(0001)", "note": "2p3/2 of Ga in C4H10Ga, bonded to 2 C, and to 3 Co of the surface; counted from free GaEt3's Ga bonded to 3 C; its sort is unchecked against measurements", "r²SCAN": -1.73, "RPBE": -1.82, "PBEsol": -1.6}, {"member": "bare Mo(110)", "note": "2p3/2 of Ga in C4H10Ga, bonded to 2 C, and to 4 Mo of the surface; counted from free GaEt3's Ga bonded to 3 C; its sort is unchecked against measurements", "r²SCAN": -2.14, "RPBE": -2.15, "PBEsol": -1.92}, {"member": "bare Ru(0001)", "note": "2p3/2 of Ga in C2H5Ga, bonded to C, and to 3 Ru of the surface; counted from free GaEt3's Ga bonded to 3 C; its sort is unchecked against measurements", "r²SCAN": -1.79, "RPBE": -1.78, "PBEsol": -1.54}, {"member": "bare Rh(111)", "note": "2p3/2 of Ga in C2H5Ga, bonded to C, and to 3 Rh of the surface; counted from free GaEt3's Ga bonded to 3 C; its sort is unchecked against measurements", "r²SCAN": -1.56, "RPBE": -1.55, "PBEsol": -1.32}, {"member": "bare Pd(111)", "note": "2p3/2 of Ga in C2H5Ga, bonded to C, and to 3 Pd of the surface; counted from free GaEt3's Ga bonded to 3 C; its sort is unchecked against measurements", "r²SCAN": -1.29, "RPBE": -1.32, "PBEsol": -1.1}, {"member": "bare Ta(110)", "note": "2p3/2 of Ga in C2H5Ga, bonded to C, and to 3 Ta of the surface; counted from free GaEt3's Ga bonded to 3 C; its sort is unchecked against measurements", "r²SCAN": -1.99, "RPBE": -2.02, "PBEsol": -1.85}, {"member": "bare W(110)", "note": "2p3/2 of Ga in C4H10Ga, bonded to 2 C, and to 4 W of the surface; counted from free GaEt3's Ga bonded to 3 C; its sort is unchecked against measurements", "r²SCAN": -1.78, "RPBE": -1.84, "PBEsol": -1.68}, {"member": "bare Ir(111)", "note": "2p3/2 of Ga in C2H5Ga, bonded to C, and to 3 Ir of the surface; counted from free GaEt3's Ga bonded to 3 C; its sort is unchecked against measurements", "r²SCAN": -1.14, "RPBE": -1.17, "PBEsol": -0.95}, {"member": "bare Pt(111)", "note": "2p3/2 of Ga in C2H5Ga, bonded to C, and to 3 Pt of the surface; counted from free GaEt3's Ga bonded to 3 C; its sort is unchecked against measurements", "r²SCAN": -0.77, "RPBE": -0.85, "PBEsol": -0.64}], "agreement": {"margin": 0.1, "all methods": {"on_each_member's_sign": {"agree": 10, "disagree": 0}, "on_each_pair's_order": {"agree": 41, "disagree": 0, "too_close_to_tell": 4}}, "RPBE against r²SCAN": {"on_each_member's_sign": {"agree": 10, "disagree": 0}, "on_each_pair's_order": {"agree": 42, "disagree": 0, "too_close_to_tell": 3}, "mean_difference": -0.026, "mean_absolute_difference_as_percent_of_the_mean_size": 2.4, "mean_absolute_difference_in_changes_between_members_as_percent_of_their_mean_size": 8.3}, "PBEsol against r²SCAN": {"on_each_member's_sign": {"agree": 10, "disagree": 0}, "on_each_pair's_order": {"agree": 41, "disagree": 0, "too_close_to_tell": 4}, "mean_difference": 0.172, "mean_absolute_difference_as_percent_of_the_mean_size": 10.3, "mean_absolute_difference_in_changes_between_members_as_percent_of_their_mean_size": 10.1}}}, {"quantity": "C 1s binding energy from the Fermi level, in eV", "methods_and_checks": ["Plane-wave PAW DFT in VASP 6.6.1, as the difference of total energies with and without a core hole, corrected on a surface for the hole's periodic images. Each functional takes the same structure, which r²SCAN+rVV10 in our DFT code relaxed, mostly from a learned potential's proposal. Each element's binding energies are tied to one measured line, so the functionals' agreement on their size shows little, and it's their changes between members that test them. The runs have a frozen core, and on our test molecules r²SCAN's 2p shifts of Al, Si, P and S were on average 6 to 7% larger than all-electron PySCF's, by up to 0.6 eV, and some metals' were off by as large a share or more. A small shift whose initial- and final-state parts nearly cancel can be off by a larger one. A member with unlike atoms of an element gives the sort that its note names. Unless the quantity names an element, that atom can be of another element from one member to the next, as the one that binds comes first. Outside metals each face has its own zero, its vacuum level, so a change of binding energy between faces includes that of their potentials, and spectra wouldn't show it as it stands. Members can differ in their site and coverage, and their own records have the known errors."], "members": [{"member": "bare Al(111)", "note": "1s of C in C2H5, bonded to 2 H and C, and to Al of the surface; its sort is unchecked against measurements", "r²SCAN": 283.15, "RPBE": 283.22, "PBEsol": 283.31}, {"member": "bare Co(0001)", "note": "1s of C in C2H5, bonded to 2 H and C, and to 3 Co of the surface; its sort is unchecked against measurements", "r²SCAN": 283.9, "RPBE": 284.03, "PBEsol": 284.12}, {"member": "bare Mo(110)", "note": "1s of C in C2H5, bonded to 2 H and C, and to 3 Mo of the surface; its sort is unchecked against measurements", "r²SCAN": 284.6, "RPBE": 284.64, "PBEsol": 284.72}, {"member": "bare Ru(0001)", "note": "1s of C in C2H5, bonded to 2 H and C, and to 3 Ru of the surface; its sort is unchecked against measurements", "r²SCAN": 284.46, "RPBE": 284.51, "PBEsol": 284.61}, {"member": "bare Rh(111)", "note": "1s of C in C2H5, bonded to 2 H and C, and to 2 Rh of the surface; its sort is unchecked against measurements", "r²SCAN": 283.88, "RPBE": 283.94, "PBEsol": 284.01}, {"member": "bare Pd(111)", "note": "1s of C in C2H5, bonded to 2 H and C, and to Pd of the surface; its sort is unchecked against measurements", "r²SCAN": 283.17, "RPBE": 283.23, "PBEsol": 283.27}, {"member": "bare Ta(110)", "note": "1s of C in C2H4, bonded to H and C, and to 3 Ta of the surface; its sort is unchecked against measurements", "r²SCAN": 283.47, "RPBE": 283.56, "PBEsol": 283.74}, {"member": "bare W(110)", "note": "1s of C in C2H5, bonded to 2 H and C, and to 3 W of the surface; its sort is unchecked against measurements", "r²SCAN": 284.99, "RPBE": 285.03, "PBEsol": 285.11}, {"member": "bare Ir(111)", "note": "1s of C in C2H5, bonded to 2 H and C, and to Ir of the surface; its sort is unchecked against measurements", "r²SCAN": 282.96, "RPBE": 283.06, "PBEsol": 283.11}, {"member": "bare Pt(111)", "note": "1s of C in C2H5, bonded to 2 H and C, and to Pt of the surface; its sort is unchecked against measurements", "r²SCAN": 283.27, "RPBE": 283.33, "PBEsol": 283.37}], "agreement": {"margin": 0.1, "all methods": {"on_each_member's_sign": {"agree": 10, "disagree": 0}, "on_each_pair's_order": {"agree": 41, "disagree": 0, "too_close_to_tell": 4}}, "RPBE against r²SCAN": {"on_each_member's_sign": {"agree": 10, "disagree": 0}, "on_each_pair's_order": {"agree": 42, "disagree": 0, "too_close_to_tell": 3}, "mean_difference": 0.07, "mean_absolute_difference_as_percent_of_the_mean_size": 0.0, "mean_absolute_difference_in_changes_between_members_as_percent_of_their_mean_size": 3.9}, "PBEsol against r²SCAN": {"on_each_member's_sign": {"agree": 10, "disagree": 0}, "on_each_pair's_order": {"agree": 41, "disagree": 0, "too_close_to_tell": 4}, "mean_difference": 0.152, "mean_absolute_difference_as_percent_of_the_mean_size": 0.1, "mean_absolute_difference_in_changes_between_members_as_percent_of_their_mean_size": 7.2}}}, {"quantity": "shift from free GaEt3's C bonded to 2 H, C and Ga, in eV", "methods_and_checks": ["Plane-wave PAW DFT in VASP 6.6.1, as the difference of total energies with and without a core hole, corrected on a surface for the hole's periodic images. Each functional takes the same structure, which r²SCAN+rVV10 in our DFT code relaxed, mostly from a learned potential's proposal. Each element's binding energies are tied to one measured line, so the functionals' agreement on their size shows little, and it's their changes between members that test them. The runs have a frozen core, and on our test molecules r²SCAN's 2p shifts of Al, Si, P and S were on average 6 to 7% larger than all-electron PySCF's, by up to 0.6 eV, and some metals' were off by as large a share or more. A small shift whose initial- and final-state parts nearly cancel can be off by a larger one. A member with unlike atoms of an element gives the sort that its note names. Unless the quantity names an element, that atom can be of another element from one member to the next, as the one that binds comes first. Outside metals each face has its own zero, its vacuum level, so a change of binding energy between faces includes that of their potentials, and spectra wouldn't show it as it stands. Members can differ in their site and coverage, and their own records have the known errors."], "members": [{"member": "bare Al(111)", "note": "1s of C in C2H5, bonded to 2 H and C, and to Al of the surface; counted from free GaEt3's C bonded to 2 H, C and Ga; its sort is unchecked against measurements", "r²SCAN": -2.27, "RPBE": -2.26, "PBEsol": -2.19}, {"member": "bare Co(0001)", "note": "1s of C in C2H5, bonded to 2 H and C, and to 3 Co of the surface; counted from free GaEt3's C bonded to 2 H, C and Ga; its sort is unchecked against measurements", "r²SCAN": -0.57, "RPBE": -0.63, "PBEsol": -0.38}, {"member": "bare Mo(110)", "note": "1s of C in C2H5, bonded to 2 H and C, and to 3 Mo of the surface; counted from free GaEt3's C bonded to 2 H, C and Ga; its sort is unchecked against measurements", "r²SCAN": -0.25, "RPBE": -0.36, "PBEsol": -0.14}, {"member": "bare Ru(0001)", "note": "1s of C in C2H5, bonded to 2 H and C, and to 3 Ru of the surface; counted from free GaEt3's C bonded to 2 H, C and Ga; its sort is unchecked against measurements", "r²SCAN": 0.02, "RPBE": -0.07, "PBEsol": 0.17}, {"member": "bare Rh(111)", "note": "1s of C in C2H5, bonded to 2 H and C, and to 2 Rh of the surface; counted from free GaEt3's C bonded to 2 H, C and Ga; its sort is unchecked against measurements", "r²SCAN": -0.46, "RPBE": -0.54, "PBEsol": -0.31}, {"member": "bare Pd(111)", "note": "1s of C in C2H5, bonded to 2 H and C, and to Pd of the surface; counted from free GaEt3's C bonded to 2 H, C and Ga; its sort is unchecked against measurements", "r²SCAN": -1.03, "RPBE": -1.14, "PBEsol": -0.94}, {"member": "bare Ta(110)", "note": "1s of C in C2H4, bonded to H and C, and to 3 Ta of the surface; counted from free GaEt3's C bonded to 2 H, C and Ga; its sort is unchecked against measurements", "r²SCAN": -1.12, "RPBE": -1.22, "PBEsol": -0.99}, {"member": "bare W(110)", "note": "1s of C in C2H5, bonded to 2 H and C, and to 3 W of the surface; counted from free GaEt3's C bonded to 2 H, C and Ga; its sort is unchecked against measurements", "r²SCAN": 0.42, "RPBE": 0.27, "PBEsol": 0.42}, {"member": "bare Ir(111)", "note": "1s of C in C2H5, bonded to 2 H and C, and to Ir of the surface; counted from free GaEt3's C bonded to 2 H, C and Ga; its sort is unchecked against measurements", "r²SCAN": -0.96, "RPBE": -1.04, "PBEsol": -0.85}, {"member": "bare Pt(111)", "note": "1s of C in C2H5, bonded to 2 H and C, and to Pt of the surface; counted from free GaEt3's C bonded to 2 H, C and Ga; its sort is unchecked against measurements", "r²SCAN": -0.43, "RPBE": -0.58, "PBEsol": -0.41}], "agreement": {"margin": 0.1, "all methods": {"on_each_member's_sign": {"agree": 9, "disagree": 0, "too_close_to_tell": 1}, "on_each_pair's_order": {"agree": 40, "disagree": 0, "too_close_to_tell": 5}}, "RPBE against r²SCAN": {"on_each_member's_sign": {"agree": 9, "disagree": 0, "too_close_to_tell": 1}, "on_each_pair's_order": {"agree": 40, "disagree": 0, "too_close_to_tell": 5}, "mean_difference": -0.092, "mean_absolute_difference_as_percent_of_the_mean_size": 12.5, "mean_absolute_difference_in_changes_between_members_as_percent_of_their_mean_size": 6.1}, "PBEsol against r²SCAN": {"on_each_member's_sign": {"agree": 9, "disagree": 0, "too_close_to_tell": 1}, "on_each_pair's_order": {"agree": 40, "disagree": 0, "too_close_to_tell": 5}, "mean_difference": 0.103, "mean_absolute_difference_as_percent_of_the_mean_size": 13.7, "mean_absolute_difference_in_changes_between_members_as_percent_of_their_mean_size": 8.2}}}, {"quantity": "shift from free GaEt3's C bonded to 3 H and C, in eV", "methods_and_checks": ["Plane-wave PAW DFT in VASP 6.6.1, as the difference of total energies with and without a core hole, corrected on a surface for the hole's periodic images. Each functional takes the same structure, which r²SCAN+rVV10 in our DFT code relaxed, mostly from a learned potential's proposal. Each element's binding energies are tied to one measured line, so the functionals' agreement on their size shows little, and it's their changes between members that test them. The runs have a frozen core, and on our test molecules r²SCAN's 2p shifts of Al, Si, P and S were on average 6 to 7% larger than all-electron PySCF's, by up to 0.6 eV, and some metals' were off by as large a share or more. A small shift whose initial- and final-state parts nearly cancel can be off by a larger one. A member with unlike atoms of an element gives the sort that its note names. Unless the quantity names an element, that atom can be of another element from one member to the next, as the one that binds comes first. Outside metals each face has its own zero, its vacuum level, so a change of binding energy between faces includes that of their potentials, and spectra wouldn't show it as it stands. Members can differ in their site and coverage, and their own records have the known errors."], "members": [{"member": "bare Al(111)", "note": "1s of C in C2H5, bonded to 3 H and C; counted from free GaEt3's C bonded to 3 H and C; its sort is unchecked against measurements", "r²SCAN": -1.84, "RPBE": -1.85, "PBEsol": -1.79}, {"member": "bare Co(0001)", "note": "1s of C in C2H5, bonded to 3 H and C; counted from free GaEt3's C bonded to 3 H and C; its sort is unchecked against measurements", "r²SCAN": -0.88, "RPBE": -1.05, "PBEsol": -0.86}, {"member": "bare Mo(110)", "note": "1s of C in C2H5, bonded to 3 H and C, and to Mo of the surface; counted from free GaEt3's C bonded to 3 H and C; its sort is unchecked against measurements", "r²SCAN": -0.65, "RPBE": -0.79, "PBEsol": -0.58}, {"member": "bare Ru(0001)", "note": "1s of C in C2H5, bonded to 3 H and C; counted from free GaEt3's C bonded to 3 H and C; its sort is unchecked against measurements", "r²SCAN": -0.61, "RPBE": -0.72, "PBEsol": -0.54}, {"member": "bare Rh(111)", "note": "1s of C in C2H5, bonded to 3 H and C; counted from free GaEt3's C bonded to 3 H and C; its sort is unchecked against measurements", "r²SCAN": -0.92, "RPBE": -1.03, "PBEsol": -0.86}, {"member": "bare Pd(111)", "note": "1s of C in C2H5, bonded to 3 H and C; counted from free GaEt3's C bonded to 3 H and C; its sort is unchecked against measurements", "r²SCAN": -1.07, "RPBE": -1.2, "PBEsol": -1.06}, {"member": "bare Ta(110)", "note": "1s of C in C2H5, bonded to 3 H and C, and to Ta of the surface; counted from free GaEt3's C bonded to 3 H and C; its sort is unchecked against measurements", "r²SCAN": -0.21, "RPBE": -0.4, "PBEsol": -0.25}, {"member": "bare W(110)", "note": "1s of C in C2H5, bonded to 3 H and C, and to W of the surface; counted from free GaEt3's C bonded to 3 H and C; its sort is unchecked against measurements", "r²SCAN": -0.11, "RPBE": -0.3, "PBEsol": -0.14}, {"member": "bare Ir(111)", "note": "1s of C in C2H5, bonded to 3 H and C; counted from free GaEt3's C bonded to 3 H and C; its sort is unchecked against measurements", "r²SCAN": -1.1, "RPBE": -1.19, "PBEsol": -1.03}, {"member": "bare Pt(111)", "note": "1s of C in C2H5, bonded to 3 H and C; counted from free GaEt3's C bonded to 3 H and C; its sort is unchecked against measurements", "r²SCAN": -0.86, "RPBE": -1.01, "PBEsol": -0.85}], "agreement": {"margin": 0.1, "all methods": {"on_each_member's_sign": {"agree": 10, "disagree": 0}, "on_each_pair's_order": {"agree": 39, "disagree": 0, "too_close_to_tell": 6}}, "RPBE against r²SCAN": {"on_each_member's_sign": {"agree": 10, "disagree": 0}, "on_each_pair's_order": {"agree": 39, "disagree": 0, "too_close_to_tell": 6}, "mean_difference": -0.129, "mean_absolute_difference_as_percent_of_the_mean_size": 15.6, "mean_absolute_difference_in_changes_between_members_as_percent_of_their_mean_size": 11.0}, "PBEsol against r²SCAN": {"on_each_member's_sign": {"agree": 10, "disagree": 0}, "on_each_pair's_order": {"agree": 39, "disagree": 0, "too_close_to_tell": 6}, "mean_difference": 0.029, "mean_absolute_difference_as_percent_of_the_mean_size": 5.2, "mean_absolute_difference_in_changes_between_members_as_percent_of_their_mean_size": 8.7}}}, {"quantity": "shift from the substrate's own line, of a surface atom that the species has changed, in eV", "methods_and_checks": ["Plane-wave PAW DFT in VASP 6.6.1, as the difference of total energies with and without a core hole, corrected on a surface for the hole's periodic images. Each functional takes the same structure, which r²SCAN+rVV10 in our DFT code relaxed, mostly from a learned potential's proposal. Each element's binding energies are tied to one measured line, so the functionals' agreement on their size shows little, and it's their changes between members that test them. The runs have a frozen core, and on our test molecules r²SCAN's 2p shifts of Al, Si, P and S were on average 6 to 7% larger than all-electron PySCF's, by up to 0.6 eV, and some metals' were off by as large a share or more. A small shift whose initial- and final-state parts nearly cancel can be off by a larger one. A member with unlike atoms of an element gives the sort that its note names. Unless the quantity names an element, that atom can be of another element from one member to the next, as the one that binds comes first. Outside metals each face has its own zero, its vacuum level, so a change of binding energy between faces includes that of their potentials, and spectra wouldn't show it as it stands. Members can differ in their site and coverage, and their own records have the known errors."], "members": [{"member": "bare Al(111)", "note": "2p3/2 of surface Al bonded to 6 Al, and to C of the species; its sort is unchecked against measurements", "r²SCAN": -0.18, "RPBE": -0.12, "PBEsol": -0.11}, {"member": "bare Co(0001)", "note": "2p3/2 of surface Co bonded to 9 Co, and to C of the species; its own record has a doubt; its sort is unchecked against measurements", "r²SCAN": -0.06, "RPBE": -0.12, "PBEsol": -0.13}, {"member": "bare Mo(110)", "note": "3d5/2 of surface Mo bonded to H and 10 Mo, and to 2 C of the species; its sort is unchecked against measurements", "r²SCAN": -0.03, "RPBE": -0.05, "PBEsol": -0.04}, {"member": "bare Ru(0001)", "note": "3d5/2 of surface Ru bonded to 9 Ru, and to C of the species; its sort is unchecked against measurements", "r²SCAN": -0.23, "RPBE": -0.22, "PBEsol": -0.21}, {"member": "bare Rh(111)", "note": "3d5/2 of surface Rh bonded to 9 Rh, and to C of the species; its sort is unchecked against measurements", "r²SCAN": -0.15, "RPBE": -0.18, "PBEsol": -0.2}, {"member": "bare Pd(111)", "note": "3d5/2 of surface Pd bonded to 9 Pd, and to C of the species; its sort is unchecked against measurements", "r²SCAN": 0.85, "RPBE": 0.74, "PBEsol": 0.68}, {"member": "bare Ta(110)", "note": "4f7/2 of surface Ta bonded to H and 10 Ta, and to C and Ga of the species; its sort is unchecked against measurements", "r²SCAN": 0.54, "RPBE": 0.5, "PBEsol": 0.49}, {"member": "bare W(110)", "note": "4f7/2 of surface W bonded to H and 10 W, and to C and Ga of the species; its sort is unchecked against measurements", "r²SCAN": -0.11, "RPBE": -0.11, "PBEsol": -0.1}, {"member": "bare Ir(111)", "note": "4f7/2 of surface Ir bonded to 9 Ir, and to C of the species; its sort is unchecked against measurements", "r²SCAN": -0.35, "RPBE": -0.34, "PBEsol": -0.34}, {"member": "bare Pt(111)", "note": "4f7/2 of surface Pt bonded to 9 Pt, and to C of the species; its sort is unchecked against measurements", "r²SCAN": 0.46, "RPBE": 0.37, "PBEsol": 0.34}], "agreement": {"margin": 0.1, "all methods": {"on_each_member's_sign": {"agree": 7, "disagree": 0, "too_close_to_tell": 3}, "on_each_pair's_order": {"agree": 32, "disagree": 0, "too_close_to_tell": 13}}, "RPBE against r²SCAN": {"on_each_member's_sign": {"agree": 8, "disagree": 0, "too_close_to_tell": 2}, "on_each_pair's_order": {"agree": 32, "disagree": 0, "too_close_to_tell": 13}, "mean_difference": -0.027, "mean_absolute_difference_as_percent_of_the_mean_size": 14.5, "mean_absolute_difference_in_changes_between_members_as_percent_of_their_mean_size": 13.7}, "PBEsol against r²SCAN": {"on_each_member's_sign": {"agree": 7, "disagree": 0, "too_close_to_tell": 3}, "on_each_pair's_order": {"agree": 32, "disagree": 0, "too_close_to_tell": 13}, "mean_difference": -0.036, "mean_absolute_difference_as_percent_of_the_mean_size": 19.6, "mean_absolute_difference_in_changes_between_members_as_percent_of_their_mean_size": 19.0}}}]}